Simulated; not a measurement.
{"material": "ScRh on AlSb(001)", "family": "metallic compounds on III–V and II–VI semiconductors", "design": {"semiconductor": "AlSb", "face": "(001)", "contact": "ScRh"}, "name": "ScRh on AlSb(001)", "semiconductor": "AlSb", "semiconductor_face": "(001)", "contact": "ScRh", "contact_structure": "relaxed from COD 2310892", "contact_space_group": "Pm-3m", "spin": "none, so any magnetic order is left out", "terminating_element": null, "segregated_element": null, "method": "Periodic cells of alternating semiconductor and contact, each with two interfaces and its own orientation of the contact, which takes the strain. The learned potential PET-MAD chose each cell's endings and arrangement. Our DFT code then relaxed all but the semiconductor's middle in r²SCAN (PAW, 480 eV). A barrier joins r²SCAN's Fermi level to the bulk's HSE06 band edges through the electrostatic potential in that middle, with spin–orbit coupling in the valence edge. It and the interface energy are means of the cell's two interfaces. The interface energy is against the bulk semiconductor and the strained contact, whose strain energy is the learned potential's, at the chemical potentials given, which are in the middle of any range that is left free, and against the pure element for any added atoms. That with no reservoir has each cell at the potentials that favour it least, of those that the two crystals allow. A relaxation has settled once its forces are under 0.12 eV/Å and the next step promises under 0.03 eV, or once they are under 0.35 eV/Å and two steps have gained under 0.03 eV.", "check_against_measurements": {"summary": "This method failed its comparison with measurements on such contacts. Against 47 published barriers of cleanly laid contacts on III–V crystals, nearly all pure metals and two on an antimony-covered face, it was 0.30 eV off (root mean square), and 0.19 eV too low on average. The difference between two contacts on one crystal was 0.22 eV off, which is worse than the 0.17 eV of predicting none, though the difference between two semiconductors under one metal did beat that. These compounds, the ordered alloys and interface energies are unchecked. So these values are this method's, and aren't known to be a real contact's.", "properties": {}}, "notes": ["every interface is clean and at 0 K; the search lets the outer 3 to 4 Å of each crystal mix, which for a reactive metal can take up most or all of the contact, as that may be only 11 Å thick", "the search is short and can miss the lowest arrangement, and the barriers have no image lowering or band bending", "the k-mesh is shifted to leave out the zone's centre, so states at a band's very edge aren't sampled; a negative barrier means that the Fermi level lies in the band, and its size is rough", "VASP supplied the band edges' small steps from the k-mesh to the true extrema, and the spin–orbit shift"], "caution": "Some of these results are doubtful; see the notes after them.", "electron_barrier_eV": 0.92, "hole_barrier_eV": 0.65, "hse06_band_gap_eV": 1.57, "interface_energy_J_per_m2": 0.47, "interface_energy_with_no_reservoir_J_per_m2": 0.91, "values_are": "means over the cells", "cells_without_a_result": 0, "barrier_standard_error_eV": 0.15, "barrier_standard_error_is": "from the difference between a cell's two interfaces", "chemical_potentials_against_the_elements_eV": {"Al": -0.27, "Sb": -0.27, "Sc": -1.09, "Rh": -1.09}, "cells": [{"contact_face": "(100)", "contact_strains_percent": [-3.7, -3.7], "area_angstrom2": 38.2, "formula": "Al15Rh16Sb15Sc17", "electron_barrier_eV": 1.01, "hole_barrier_eV": 0.56, "interface_energy_J_per_m2": 0.18, "rough_electron_barriers_at_the_semiconductors_upper_and_lower_faces_from_the_field_in_its_middle_eV": [1.42, 0.6], "k_mesh": [4, 4, 1], "largest_force_eV_per_angstrom": 0.072, "relaxation_settled": true, "thickest_mixed_layer_angstrom": 0.4, "contact_atoms": 33, "contact_atoms_over_3.6_angstrom_from_the_semiconductors": 17, "structure_from_the_learned_potential": {"lattice_angstrom": [[4.37, 4.37, 0.0], [-4.37, 4.37, 0.0], [2.173, 0.013, 36.987]], "species": ["Rh", "Rh", "Rh", "Rh", "Al", "Sc", "Sc", "Sc", "Sb", "Sb", "Al", "Al", "Sb", "Sb", "Al", "Al", "Sb", "Sb", "Al", "Al", "Sb", "Sb", "Al", "Al", "Sb", "Sb", "Al", "Al", "Sb", "Sb", "Al", "Al", "Sb", "Sb", "Al", "Sb", "Sc", "Sc", "Al", "Rh", "Rh", "Rh", "Rh", "Sc", "Sc", "Sc", "Sc", "Rh", "Rh", "Rh", "Rh", "Sc", "Sc", "Sc", "Sc", "Rh", "Rh", "Rh", "Rh", "Sc", "Sc", "Sc", "Sc"], "cartesian_positions_angstrom": [[2.187, 4.376, -13.788], [-2.184, 4.372, -13.79], [-0.014, 6.56, -13.67], [0.015, 2.19, -13.669], [-2.182, 6.558, -12.316], [2.18, 6.559, -12.19], [0.0, 0.01, -12.076], [-0.003, 4.372, -12.075], [2.183, 4.328, -10.072], [-2.186, 4.408, -10.068], [0.0, 4.373, -8.478], [4.368, 4.373, -8.478], [-0.007, 2.188, -6.959], [0.009, 6.559, -6.959], [-2.185, 2.185, -5.408], [2.185, 2.185, -5.408], [-2.185, 4.37, -3.863], [2.185, 4.37, -3.863], [0.0, 0.0, -2.318], [0.0, 4.37, -2.318], [0.0, 2.185, -0.772], [0.0, 6.555, -0.772], [2.185, 6.555, 0.772], [2.185, 2.185, 0.772], [-2.185, 4.37, 2.318], [2.185, 4.37, 2.318], [0.0, 0.0, 3.863], [0.0, 4.37, 3.863], [0.0, 2.185, 5.408], [0.0, 6.555, 5.408], [-2.17, 2.195, 6.963], [2.169, 2.195, 6.964], [1.947, 4.381, 8.507], [-1.946, 4.38, 8.508], [0.0, 8.414, 9.574], [-0.001, 2.09, 11.426], [-2.101, 4.335, 11.446], [2.098, 4.338, 11.447], [-0.004, 6.674, 11.814], [-0.005, 4.437, 13.128], [-2.181, 6.571, 13.147], [2.172, 6.571, 13.147], [4.366, 4.392, 13.24], [2.177, 4.383, 14.858], [-0.005, 6.56, 14.871], [-0.005, 2.21, 14.855], [-2.188, 4.382, 14.859], [2.187, 6.569, 16.531], [-0.006, 8.761, 16.528], [-0.006, 4.377, 16.539], [-2.199, 6.57, 16.531], [2.179, 4.385, 18.189], [-0.006, 6.571, 18.188], [-0.006, 2.198, 18.189], [-2.192, 4.385, 18.189], [2.171, 6.571, 19.868], [-0.008, 8.749, 19.848], [-0.008, 4.392, 19.85], [-2.186, 6.571, 19.869], [2.177, 4.387, 21.521], [-0.007, 6.573, 21.525], [-0.008, 2.202, 21.497], [-2.194, 4.388, 21.521]]}, "structure_relaxed_in_r2scan": {"lattice_angstrom": [[4.37, 4.37, 0.0], [-4.37, 4.37, 0.0], [2.177, 0.015, 36.916]], "species": ["Rh", "Rh", "Rh", "Rh", "Al", "Sc", "Sc", "Sc", "Sb", "Sb", "Al", "Al", "Sb", "Sb", "Al", "Al", "Sb", "Sb", "Al", "Al", "Sb", "Sb", "Al", "Al", "Sb", "Sb", "Al", "Al", "Sb", "Sb", "Al", "Al", "Sb", "Sb", "Al", "Sb", "Sc", "Sc", "Al", "Rh", "Rh", "Rh", "Rh", "Sc", "Sc", "Sc", "Sc", "Rh", "Rh", "Rh", "Rh", "Sc", "Sc", "Sc", "Sc", "Rh", "Rh", "Rh", "Rh", "Sc", "Sc", "Sc", "Sc"], "cartesian_positions_angstrom": [[2.186, 4.384, -13.754], [-2.184, 4.359, -13.759], [-0.022, 6.557, -13.689], [0.024, 2.187, -13.69], [-2.185, 6.557, -12.347], [2.186, 6.556, -12.197], [0.004, 0.002, -12.115], [-0.003, 4.372, -12.115], [2.185, 4.322, -10.06], [-2.185, 4.433, -10.058], [0.0, 4.372, -8.467], [4.37, 4.372, -8.467], [-0.007, 2.187, -6.954], [0.007, 6.557, -6.954], [-2.185, 2.185, -5.408], [2.185, 2.185, -5.408], [-2.185, 4.37, -3.863], [2.185, 4.37, -3.863], [0.0, 0.0, -2.318], [0.0, 4.37, -2.318], [0.0, 2.185, -0.772], [0.0, 6.555, -0.772], [2.185, 6.555, 0.772], [2.185, 2.185, 0.772], [-2.185, 4.37, 2.318], [2.185, 4.37, 2.318], [0.0, 0.0, 3.863], [0.0, 4.37, 3.863], [0.0, 2.185, 5.408], [0.0, 6.555, 5.408], [-2.169, 2.183, 6.972], [2.169, 2.182, 6.972], [1.971, 4.369, 8.515], [-1.976, 4.369, 8.516], [-0.003, 8.323, 9.602], [-0.004, 2.135, 11.427], [-2.112, 4.343, 11.475], [2.104, 4.343, 11.475], [-0.004, 6.668, 11.865], [-0.005, 4.432, 13.154], [-2.202, 6.587, 13.151], [2.192, 6.586, 13.151], [4.365, 4.44, 13.176], [2.184, 4.395, 14.868], [-0.005, 6.579, 14.894], [-0.005, 2.212, 14.884], [-2.195, 4.395, 14.868], [2.182, 6.576, 16.516], [-0.006, 8.764, 16.52], [-0.006, 4.389, 16.506], [-2.194, 6.576, 16.516], [2.179, 4.389, 18.16], [-0.006, 6.575, 18.161], [-0.006, 2.204, 18.166], [-2.191, 4.389, 18.16], [2.174, 6.573, 19.832], [-0.007, 8.752, 19.822], [-0.007, 4.396, 19.818], [-2.188, 6.573, 19.832], [2.179, 4.388, 21.45], [-0.007, 6.573, 21.455], [-0.007, 2.203, 21.421], [-2.192, 4.388, 21.45]]}}, {"contact_face": "(110)", "contact_strains_percent": [2.1, -3.7], "area_angstrom2": 57.3, "formula": "Al25Rh25Sb24Sc24", "electron_barrier_eV": 0.85, "hole_barrier_eV": 0.72, "interface_energy_J_per_m2": 0.5, "rough_electron_barriers_at_the_semiconductors_upper_and_lower_faces_from_the_field_in_its_middle_eV": [0.68, 1.02], "k_mesh": [4, 4, 1], "largest_force_eV_per_angstrom": 0.075, "relaxation_settled": true, "thickest_mixed_layer_angstrom": 2.7, "contact_atoms": 49, "contact_atoms_over_3.6_angstrom_from_the_semiconductors": 24, "structure_from_the_learned_potential": {"lattice_angstrom": [[4.37, 4.37, 0.0], [-8.74, 4.37, 0.0], [1.45, 1.472, 38.219]], "species": ["Sc", "Rh", "Sc", "Rh", "Sc", "Sc", "Rh", "Rh", "Al", "Rh", "Rh", "Sc", "Rh", "Rh", "Sc", "Sc", "Al", "Rh", "Sc", "Sb", "Sb", "Sb", "Al", "Al", "Al", "Sb", "Sb", "Sb", "Al", "Al", "Al", "Sb", "Sb", "Sb", "Al", "Al", "Al", "Sb", "Sb", "Sb", "Al", "Al", "Al", "Sb", "Sb", "Sb", "Al", "Al", "Al", "Sb", "Sb", "Sb", "Al", "Al", "Al", "Sb", "Sb", "Sb", "Al", "Al", "Al", "Sb", "Sb", "Sb", "Sc", "Al", "Sc", "Sc", "Rh", "Rh", "Rh", "Rh", "Sc", "Al", "Rh", "Rh", "Sc", "Sc", "Sc", "Sc", "Rh", "Rh", "Sc", "Sc", "Sc", "Sc", "Rh", "Rh", "Rh", "Rh", "Sc", "Sc", "Sc", "Sc", "Rh", "Rh", "Rh", "Rh"], "cartesian_positions_angstrom": [[-4.616, 5.367, -15.02], [1.401, 1.521, -15.05], [0.863, 4.291, -15.023], [3.554, 3.728, -15.033], [-2.392, 7.543, -14.988], [-1.334, 2.105, -14.992], [-1.863, 4.827, -14.9], [-4.073, 2.626, -14.888], [2.451, 2.593, -12.969], [-0.175, 3.201, -12.888], [-3.617, 6.496, -12.869], [0.265, 0.396, -12.744], [-5.715, 4.354, -12.746], [1.891, 5.374, -12.705], [-3.027, 3.758, -12.646], [-0.814, 5.88, -12.464], [-1.119, 2.183, -10.878], [1.344, 1.673, -10.806], [-4.481, 6.252, -10.502], [1.932, 4.166, -10.252], [-6.306, 3.709, -10.22], [-2.183, 4.383, -9.815], [0.064, 0.404, -9.004], [0.021, 4.356, -8.371], [-4.417, 4.302, -8.279], [-4.397, 6.735, -7.098], [-0.001, 2.125, -6.924], [-4.352, 2.135, -6.846], [-2.185, 2.185, -5.408], [-2.185, 6.555, -5.408], [2.185, 2.185, -5.408], [-2.185, 4.37, -3.863], [-6.555, 4.37, -3.863], [2.185, 4.37, -3.863], [0.0, 0.0, -2.318], [0.0, 4.37, -2.318], [-4.37, 4.37, -2.318], [0.0, 2.185, -0.772], [-4.37, 2.185, -0.772], [-4.37, 6.555, -0.772], [-2.185, 6.555, 0.772], [2.185, 2.185, 0.772], [-2.185, 2.185, 0.772], [-6.555, 4.37, 2.318], [2.185, 4.37, 2.318], [-2.185, 4.37, 2.318], [0.0, 4.37, 3.863], [-4.37, 4.37, 3.863], [0.0, 0.0, 3.863], [-4.37, 2.185, 5.408], [-4.37, 6.555, 5.408], [0.0, 2.185, 5.408], [2.177, 2.204, 6.968], [-2.196, 2.15, 6.927], [-2.168, 6.533, 6.936], [-2.038, 4.341, 8.444], [2.02, 4.384, 8.526], [-6.518, 4.346, 8.508], [4.262, 4.417, 9.877], [-4.178, 4.519, 9.938], [-0.057, 4.416, 10.344], [-4.439, 6.736, 11.594], [0.179, 1.966, 11.661], [-3.735, 2.566, 11.793], [-6.394, 4.335, 11.814], [-1.81, 5.348, 12.2], [-1.922, 1.338, 13.888], [0.107, 3.659, 14.033], [2.875, 2.988, 14.099], [-7.881, 5.177, 14.111], [-0.534, 6.421, 14.13], [-2.696, 4.108, 14.158], [-3.208, 6.864, 14.241], [-5.321, 4.648, 14.481], [-0.967, 2.463, 16.256], [1.22, 4.667, 16.264], [3.924, 4.124, 16.339], [1.764, 1.94, 16.349], [-1.521, 5.169, 16.4], [-3.687, 2.974, 16.406], [-6.438, 3.546, 16.456], [-4.237, 5.723, 16.464], [-3.153, 6.833, 18.705], [-2.056, 1.368, 18.632], [-5.337, 4.642, 18.692], [0.126, 3.554, 18.625], [-2.601, 4.089, 18.701], [2.851, 3.017, 18.647], [-0.417, 6.276, 18.689], [0.665, 0.827, 18.645], [3.939, 4.106, 20.92], [-3.695, 3.002, 20.976], [1.755, 1.916, 20.918], [-1.506, 5.186, 20.982], [-4.244, 5.726, 20.944], [1.214, 4.648, 20.907], [-6.423, 3.55, 20.952], [-0.974, 2.47, 20.909]]}, "structure_relaxed_in_r2scan": {"lattice_angstrom": [[4.37, 4.37, 0.0], [-8.74, 4.37, 0.0], [1.458, 1.496, 38.189]], "species": ["Sc", "Rh", "Sc", "Rh", "Sc", "Sc", "Rh", "Rh", "Al", "Rh", "Rh", "Sc", "Rh", "Rh", "Sc", "Sc", "Al", "Rh", "Sc", "Sb", "Sb", "Sb", "Al", "Al", "Al", "Sb", "Sb", "Sb", "Al", "Al", "Al", "Sb", "Sb", "Sb", "Al", "Al", "Al", "Sb", "Sb", "Sb", "Al", "Al", "Al", "Sb", "Sb", "Sb", "Al", "Al", "Al", "Sb", "Sb", "Sb", "Al", "Al", "Al", "Sb", "Sb", "Sb", "Al", "Al", "Al", "Sb", "Sb", "Sb", "Sc", "Al", "Sc", "Sc", "Rh", "Rh", "Rh", "Rh", "Sc", "Al", "Rh", "Rh", "Sc", "Sc", "Sc", "Sc", "Rh", "Rh", "Sc", "Sc", "Sc", "Sc", "Rh", "Rh", "Rh", "Rh", "Sc", "Sc", "Sc", "Sc", "Rh", "Rh", "Rh", "Rh"], "cartesian_positions_angstrom": [[-4.624, 5.36, -15.001], [1.391, 1.513, -15.026], [0.863, 4.269, -14.995], [3.557, 3.704, -15.028], [-2.395, 7.522, -14.984], [-1.34, 2.098, -14.96], [-1.864, 4.815, -14.913], [-4.078, 2.613, -14.9], [2.474, 2.572, -12.96], [-0.187, 3.245, -12.854], [-3.6, 6.496, -12.877], [0.255, 0.373, -12.744], [-5.734, 4.327, -12.748], [1.859, 5.348, -12.702], [-3.032, 3.736, -12.64], [-0.858, 5.886, -12.437], [-1.15, 2.146, -10.883], [1.319, 1.682, -10.859], [-4.464, 6.25, -10.518], [1.983, 4.123, -10.233], [-6.288, 3.75, -10.194], [-2.185, 4.376, -9.826], [0.076, 0.467, -9.042], [0.037, 4.362, -8.395], [-4.394, 4.336, -8.256], [-4.388, 6.761, -7.072], [-0.003, 2.151, -6.922], [-4.357, 2.14, -6.858], [-2.185, 2.185, -5.408], [-2.185, 6.555, -5.408], [2.185, 2.185, -5.408], [-2.185, 4.37, -3.863], [-6.555, 4.37, -3.863], [2.185, 4.37, -3.863], [0.0, 0.0, -2.318], [0.0, 4.37, -2.318], [-4.37, 4.37, -2.318], [0.0, 2.185, -0.772], [-4.37, 2.185, -0.772], [-4.37, 6.555, -0.772], [-2.185, 6.555, 0.772], [2.185, 2.185, 0.772], [-2.185, 2.185, 0.772], [-6.555, 4.37, 2.318], [2.185, 4.37, 2.318], [-2.185, 4.37, 2.318], [0.0, 4.37, 3.863], [-4.37, 4.37, 3.863], [0.0, 0.0, 3.863], [-4.37, 2.185, 5.408], [-4.37, 6.555, 5.408], [0.0, 2.185, 5.408], [2.176, 2.191, 6.983], [-2.202, 2.139, 6.922], [-2.169, 6.539, 6.942], [-2.05, 4.325, 8.416], [1.995, 4.378, 8.535], [-6.516, 4.34, 8.533], [4.243, 4.413, 9.886], [-4.152, 4.489, 9.97], [-0.111, 4.431, 10.348], [-4.426, 6.71, 11.589], [0.235, 1.979, 11.647], [-3.708, 2.536, 11.82], [-6.391, 4.32, 11.828], [-1.809, 5.299, 12.2], [-1.901, 1.344, 13.876], [0.118, 3.666, 14.064], [2.888, 3.01, 14.115], [-7.848, 5.163, 14.114], [-0.546, 6.476, 14.124], [-2.726, 4.114, 14.166], [-3.204, 6.876, 14.239], [-5.316, 4.67, 14.503], [-0.954, 2.475, 16.267], [1.24, 4.677, 16.264], [3.928, 4.144, 16.351], [1.782, 1.951, 16.355], [-1.508, 5.178, 16.406], [-3.683, 2.991, 16.404], [-6.439, 3.564, 16.448], [-4.229, 5.743, 16.462], [-3.145, 6.839, 18.701], [-2.055, 1.38, 18.635], [-5.33, 4.651, 18.692], [0.139, 3.559, 18.621], [-2.591, 4.098, 18.681], [2.865, 3.019, 18.642], [-0.413, 6.285, 18.672], [0.677, 0.836, 18.643], [3.941, 4.119, 20.91], [-3.684, 3.008, 20.959], [1.758, 1.93, 20.918], [-1.5, 5.195, 20.97], [-4.236, 5.74, 20.934], [1.219, 4.655, 20.901], [-6.419, 3.56, 20.934], [-0.965, 2.477, 20.909]]}}, {"contact_face": "(100)", "contact_strains_percent": [1.5, 1.5], "area_angstrom2": 95.5, "formula": "Al40Rh37Sb47Sc45", "electron_barrier_eV": 0.9, "hole_barrier_eV": 0.68, "interface_energy_J_per_m2": 0.72, "rough_electron_barriers_at_the_semiconductors_upper_and_lower_faces_from_the_field_in_its_middle_eV": [1.03, 0.76], "k_mesh": [4, 4, 1], "largest_force_eV_per_angstrom": 0.072, "relaxation_settled": true, "thickest_mixed_layer_angstrom": 2.7, "contact_atoms": 82, "contact_atoms_over_3.6_angstrom_from_the_semiconductors": 58, "structure_from_the_learned_potential": {"lattice_angstrom": [[4.37, 8.74, 0.0], [-8.74, 4.37, 0.0], [0.005, -2.383, 42.267]], "species": ["Sc", "Sc", "Sc", "Sc", "Sc", "Sc", "Sc", "Sc", "Sc", "Rh", "Rh", "Rh", "Rh", "Rh", "Rh", "Rh", "Rh", "Rh", "Sb", "Sc", "Sc", "Sc", "Sc", "Sc", "Sc", "Sc", "Sc", "Sb", "Sb", "Sb", "Sc", "Sb", "Sb", "Al", "Al", "Al", "Al", "Al", "Sb", "Sb", "Sb", "Sb", "Sb", "Al", "Al", "Al", "Al", "Al", "Sb", "Sb", "Sb", "Sb", "Sb", "Al", "Al", "Al", "Al", "Al", "Sb", "Sb", "Sb", "Sb", "Sb", "Al", "Al", "Al", "Al", "Al", "Sb", "Sb", "Sb", "Sb", "Sb", "Al", "Al", "Al", "Al", "Al", "Sb", "Sb", "Sb", "Sb", "Sb", "Al", "Al", "Al", "Al", "Al", "Sb", "Sb", "Sb", "Sb", "Sb", "Al", "Al", "Al", "Al", "Al", "Sb", "Sb", "Sb", "Sb", "Sb", "Al", "Al", "Al", "Al", "Al", "Sb", "Sb", "Sb", "Sb", "Sb", "Sb", "Rh", "Sc", "Sc", "Sc", "Sc", "Sc", "Sc", "Sc", "Sc", "Sc", "Rh", "Rh", "Rh", "Rh", "Rh", "Rh", "Rh", "Rh", "Rh", "Sc", "Sc", "Sc", "Sc", "Sc", "Sc", "Sc", "Sc", "Sc", "Rh", "Rh", "Rh", "Rh", "Rh", "Rh", "Rh", "Rh", "Rh", "Sc", "Sc", "Sc", "Sc", "Sc", "Sc", "Sc", "Sc", "Sc", "Rh", "Rh", "Rh", "Rh", "Rh", "Rh", "Rh", "Rh", "Rh"], "cartesian_positions_angstrom": [[-2.195, 8.956, -18.915], [-3.657, 6.017, -18.895], [-5.103, 3.154, -18.876], [-5.138, 10.418, -18.867], [-2.175, 1.682, -18.836], [-6.597, 7.479, -18.842], [-0.716, 4.559, -18.83], [0.742, 7.486, -18.835], [-8.049, 4.601, -18.831], [0.062, 9.758, -17.29], [-1.388, 6.69, -17.292], [-2.962, 11.229, -17.277], [-4.491, 8.167, -17.285], [-5.864, 5.306, -17.154], [-0.005, 2.388, -17.156], [1.45, 5.284, -17.119], [-2.904, 3.862, -17.137], [2.864, 8.236, -17.096], [-2.226, 8.969, -15.906], [-3.543, 6.102, -15.765], [-5.084, 10.311, -15.705], [-5.145, 3.132, -15.692], [-2.23, 1.806, -15.568], [-6.511, 7.302, -15.568], [-0.554, 4.62, -15.548], [-8.203, 4.478, -15.551], [0.558, 7.672, -15.586], [-0.005, 2.287, -13.46], [0.07, 10.629, -13.184], [-4.207, 11.145, -13.111], [-2.298, 8.711, -13.105], [-4.419, 6.555, -13.092], [-0.187, 6.406, -13.097], [2.175, 6.585, -11.716], [-2.104, 2.131, -11.684], [-6.663, 6.626, -11.665], [-2.043, 11.14, -11.519], [-2.282, 6.338, -11.433], [2.167, 4.423, -10.118], [2.212, 8.72, -10.102], [-2.19, 8.757, -10.052], [-6.558, 4.517, -9.99], [-2.186, 4.2, -9.961], [0.038, 8.746, -8.536], [-4.412, 8.748, -8.535], [0.044, 4.375, -8.489], [4.336, 8.724, -8.486], [-4.379, 4.374, -8.445], [-4.382, 2.167, -6.956], [-4.36, 6.581, -6.96], [-4.37, 10.911, -6.962], [0.006, 2.181, -6.959], [0.001, 6.569, -6.972], [2.185, 6.555, -5.408], [-2.185, 2.185, -5.408], [-2.185, 6.555, -5.408], [-2.185, 10.925, -5.408], [-6.555, 6.555, -5.408], [2.185, 8.74, -3.863], [-2.185, 4.37, -3.863], [-2.185, 8.74, -3.863], [-6.555, 4.37, -3.863], [2.185, 4.37, -3.863], [-4.37, 8.74, -2.318], [0.0, 0.0, -2.318], [0.0, 4.37, -2.318], [0.0, 8.74, -2.318], [-4.37, 4.37, -2.318], [-4.37, 10.925, -0.772], [0.0, 2.185, -0.772], [0.0, 6.555, -0.772], [-4.37, 2.185, -0.772], [-4.37, 6.555, -0.772], [-2.185, 6.555, 0.772], [-2.185, 10.925, 0.772], [-6.555, 6.555, 0.772], [2.185, 6.555, 0.772], [-2.185, 2.185, 0.772], [-2.185, 8.74, 2.318], [-6.555, 4.37, 2.318], [2.185, 4.37, 2.318], [2.185, 8.74, 2.318], [-2.185, 4.37, 2.318], [0.0, 4.37, 3.863], [0.0, 8.74, 3.863], [-4.37, 4.37, 3.863], [-4.37, 8.74, 3.863], [-4.37, 13.11, 3.863], [0.0, 6.555, 5.408], [-4.37, 2.185, 5.408], [-4.37, 6.555, 5.408], [-4.37, 10.925, 5.408], [0.0, 2.185, 5.408], [-6.572, 6.604, 6.907], [2.194, 6.502, 6.899], [-2.179, 2.196, 6.944], [-2.184, 6.549, 7.047], [-2.19, 10.922, 6.937], [-6.604, 4.413, 8.395], [-6.551, 8.741, 8.482], [2.222, 8.69, 8.381], [-2.118, 8.828, 8.605], [-2.232, 4.285, 8.629], [-4.552, 4.296, 10.064], [-4.386, 13.042, 9.971], [-4.368, 8.632, 10.071], [0.025, 4.51, 10.099], [0.181, 8.834, 10.065], [-5.309, 10.602, 11.639], [-4.123, 6.376, 11.632], [-0.242, 6.776, 11.666], [-1.562, 11.641, 11.983], [0.997, 2.621, 11.749], [-2.77, 1.491, 11.963], [-8.716, 4.408, 12.366], [-5.083, 8.199, 13.7], [-6.502, 5.26, 13.796], [0.661, 4.965, 13.764], [-0.726, 9.386, 13.799], [-3.632, 3.705, 13.832], [2.162, 7.85, 13.764], [-2.216, 6.567, 13.887], [-3.589, 10.994, 13.968], [-0.779, 2.13, 13.986], [-2.918, 8.732, 15.383], [-2.985, 1.443, 15.394], [-1.469, 4.4, 15.406], [-5.766, 2.938, 15.4], [-7.263, 7.322, 15.445], [-4.363, 5.843, 15.442], [-8.741, 4.375, 15.435], [-0.018, 7.282, 15.431], [-5.863, 10.177, 15.437], [-5.1, 8.027, 17.026], [-0.732, 9.476, 17.035], [-6.549, 5.114, 17.039], [0.72, 5.104, 17.044], [-3.648, 3.646, 17.048], [2.173, 8.013, 17.03], [-3.638, 10.937, 17.079], [-2.191, 6.566, 17.066], [-0.738, 2.188, 17.088], [-2.921, 8.755, 18.636], [-0.005, 7.293, 18.655], [-5.834, 10.208, 18.654], [-4.38, 5.84, 18.655], [-1.463, 4.377, 18.64], [-7.29, 7.295, 18.657], [-5.831, 2.926, 18.647], [-2.923, 1.461, 18.648], [-8.746, 4.379, 18.627], [-2.192, 6.567, 20.225], [0.72, 5.111, 20.239], [-5.105, 8.023, 20.226], [-3.644, 3.655, 20.223], [-0.733, 2.196, 20.246], [-6.561, 5.11, 20.23], [-0.737, 9.478, 20.225], [2.177, 8.021, 20.23], [-3.65, 10.936, 20.242], [-2.929, 8.759, 21.825], [-0.002, 7.303, 21.828], [-5.839, 10.213, 21.842], [-4.384, 5.838, 21.829], [-1.456, 4.381, 21.824], [-7.29, 7.296, 21.84], [-5.839, 2.928, 21.828], [-2.913, 1.469, 21.831], [-8.75, 4.381, 21.797]]}, "structure_relaxed_in_r2scan": {"lattice_angstrom": [[4.37, 8.74, 0.0], [-8.74, 4.37, 0.0], [0.015, -2.373, 42.354]], "species": ["Sc", "Sc", "Sc", "Sc", "Sc", "Sc", "Sc", "Sc", "Sc", "Rh", "Rh", "Rh", "Rh", "Rh", "Rh", "Rh", "Rh", "Rh", "Sb", "Sc", "Sc", "Sc", "Sc", "Sc", "Sc", "Sc", "Sc", "Sb", "Sb", "Sb", "Sc", "Sb", "Sb", "Al", "Al", "Al", "Al", "Al", "Sb", "Sb", "Sb", "Sb", "Sb", "Al", "Al", "Al", "Al", "Al", "Sb", "Sb", "Sb", "Sb", "Sb", "Al", "Al", "Al", "Al", "Al", "Sb", "Sb", "Sb", "Sb", "Sb", "Al", "Al", "Al", "Al", "Al", "Sb", "Sb", "Sb", "Sb", "Sb", "Al", "Al", "Al", "Al", "Al", "Sb", "Sb", "Sb", "Sb", "Sb", "Al", "Al", "Al", "Al", "Al", "Sb", "Sb", "Sb", "Sb", "Sb", "Al", "Al", "Al", "Al", "Al", "Sb", "Sb", "Sb", "Sb", "Sb", "Al", "Al", "Al", "Al", "Al", "Sb", "Sb", "Sb", "Sb", "Sb", "Sb", "Rh", "Sc", "Sc", "Sc", "Sc", "Sc", "Sc", "Sc", "Sc", "Sc", "Rh", "Rh", "Rh", "Rh", "Rh", "Rh", "Rh", "Rh", "Rh", "Sc", "Sc", "Sc", "Sc", "Sc", "Sc", "Sc", "Sc", "Sc", "Rh", "Rh", "Rh", "Rh", "Rh", "Rh", "Rh", "Rh", "Rh", "Sc", "Sc", "Sc", "Sc", "Sc", "Sc", "Sc", "Sc", "Sc", "Rh", "Rh", "Rh", "Rh", "Rh", "Rh", "Rh", "Rh", "Rh"], "cartesian_positions_angstrom": [[-2.206, 8.936, -18.926], [-3.668, 6.002, -18.924], [-5.111, 3.137, -18.908], [-5.148, 10.404, -18.9], [-2.187, 1.664, -18.87], [-6.601, 7.464, -18.874], [-0.724, 4.549, -18.848], [0.734, 7.468, -18.865], [-8.059, 4.581, -18.852], [0.038, 9.727, -17.319], [-1.4, 6.679, -17.299], [-2.974, 11.196, -17.302], [-4.484, 8.152, -17.306], [-5.876, 5.279, -17.181], [-0.014, 2.372, -17.209], [1.451, 5.256, -17.156], [-2.899, 3.84, -17.181], [2.858, 8.23, -17.143], [-2.238, 8.946, -15.901], [-3.587, 6.098, -15.769], [-5.058, 10.278, -15.71], [-5.134, 3.036, -15.713], [-2.172, 1.789, -15.592], [-6.582, 7.29, -15.594], [-0.564, 4.619, -15.546], [-8.197, 4.458, -15.554], [0.538, 7.676, -15.605], [0.0, 2.287, -13.41], [0.077, 10.669, -13.162], [-4.239, 11.155, -13.108], [-2.273, 8.727, -13.151], [-4.414, 6.592, -13.086], [-0.141, 6.414, -13.098], [2.185, 6.592, -11.679], [-2.105, 2.154, -11.663], [-6.647, 6.632, -11.656], [-2.073, 11.123, -11.51], [-2.254, 6.381, -11.45], [2.167, 4.422, -10.091], [2.212, 8.739, -10.081], [-2.182, 8.768, -10.038], [-6.55, 4.509, -9.992], [-2.184, 4.244, -9.965], [0.037, 8.758, -8.525], [-4.404, 8.75, -8.528], [0.034, 4.382, -8.482], [4.351, 8.732, -8.488], [-4.374, 4.382, -8.447], [-4.38, 2.178, -6.946], [-4.362, 6.584, -6.95], [-4.37, 10.917, -6.955], [0.005, 2.186, -6.95], [0.001, 6.577, -6.961], [2.185, 6.555, -5.408], [-2.185, 2.185, -5.408], [-2.185, 6.555, -5.408], [-2.185, 10.925, -5.408], [-6.555, 6.555, -5.408], [2.185, 8.74, -3.863], [-2.185, 4.37, -3.863], [-2.185, 8.74, -3.863], [-6.555, 4.37, -3.863], [2.185, 4.37, -3.863], [-4.37, 8.74, -2.318], [0.0, 0.0, -2.318], [0.0, 4.37, -2.318], [0.0, 8.74, -2.318], [-4.37, 4.37, -2.318], [-4.37, 10.925, -0.772], [0.0, 2.185, -0.772], [0.0, 6.555, -0.772], [-4.37, 2.185, -0.772], [-4.37, 6.555, -0.772], [-2.185, 6.555, 0.772], [-2.185, 10.925, 0.772], [-6.555, 6.555, 0.772], [2.185, 6.555, 0.772], [-2.185, 2.185, 0.772], [-2.185, 8.74, 2.318], [-6.555, 4.37, 2.318], [2.185, 4.37, 2.318], [2.185, 8.74, 2.318], [-2.185, 4.37, 2.318], [0.0, 4.37, 3.863], [0.0, 8.74, 3.863], [-4.37, 4.37, 3.863], [-4.37, 8.74, 3.863], [-4.37, 13.11, 3.863], [0.0, 6.555, 5.408], [-4.37, 2.185, 5.408], [-4.37, 6.555, 5.408], [-4.37, 10.925, 5.408], [0.0, 2.185, 5.408], [-6.576, 6.59, 6.914], [2.206, 6.53, 6.912], [-2.18, 2.196, 6.942], [-2.185, 6.557, 7.016], [-2.19, 10.923, 6.942], [-6.596, 4.403, 8.407], [-6.552, 8.747, 8.466], [2.217, 8.717, 8.406], [-2.137, 8.794, 8.572], [-2.23, 4.322, 8.576], [-4.504, 4.294, 10.053], [-4.376, 13.078, 9.997], [-4.377, 8.606, 10.06], [0.016, 4.52, 10.059], [0.13, 8.833, 10.06], [-5.193, 10.63, 11.606], [-4.144, 6.364, 11.664], [-0.23, 6.761, 11.666], [-1.468, 11.414, 11.803], [0.831, 2.542, 11.65], [-2.892, 1.698, 11.812], [-8.732, 4.392, 12.399], [-5.065, 8.211, 13.757], [-6.543, 5.279, 13.773], [0.671, 4.92, 13.77], [-0.66, 9.393, 13.863], [-3.717, 3.718, 13.868], [2.178, 7.839, 13.772], [-2.196, 6.561, 13.876], [-3.507, 10.989, 13.968], [-0.867, 2.141, 13.975], [-2.898, 8.739, 15.428], [-2.97, 1.442, 15.51], [-1.485, 4.386, 15.436], [-5.781, 2.943, 15.511], [-7.259, 7.308, 15.482], [-4.379, 5.84, 15.478], [-8.743, 4.377, 15.462], [0.0, 7.283, 15.479], [-5.856, 10.185, 15.477], [-5.098, 8.026, 17.05], [-0.729, 9.466, 17.088], [-6.564, 5.118, 17.057], [0.718, 5.099, 17.058], [-3.652, 3.658, 17.089], [2.184, 8.006, 17.056], [-3.644, 10.936, 17.113], [-2.19, 6.563, 17.076], [-0.736, 2.189, 17.116], [-2.919, 8.749, 18.682], [-0.002, 7.281, 18.694], [-5.831, 10.202, 18.694], [-4.379, 5.845, 18.694], [-1.462, 4.377, 18.684], [-7.292, 7.295, 18.695], [-5.834, 2.923, 18.699], [-2.917, 1.462, 18.699], [-8.746, 4.378, 18.671], [-2.19, 6.564, 20.26], [0.721, 5.108, 20.278], [-5.103, 8.02, 20.264], [-3.646, 3.655, 20.27], [-0.731, 2.196, 20.294], [-6.562, 5.11, 20.269], [-0.735, 9.471, 20.274], [2.179, 8.016, 20.27], [-3.652, 10.931, 20.292], [-2.925, 8.75, 21.883], [-0.004, 7.294, 21.887], [-5.839, 10.206, 21.896], [-4.378, 5.834, 21.886], [-1.457, 4.378, 21.884], [-7.287, 7.292, 21.894], [-5.84, 2.921, 21.885], [-2.91, 1.466, 21.887], [-8.748, 4.376, 21.861]]}}], "notes_on_the_results": {"notes": ["in cell 3 the two interfaces together are rich in the semiconductor's anions, as the search could choose among a face's endings and add atoms; a real contact with fewer to draw on could have another barrier", "in 2 of its 3 cells the two crystals have mixed, so the interface isn't abrupt: the barrier there is that of the mixed layer found, and not of the contact's own crystal and face, and the interface energy includes the heat of that reaction, as far as this thin cell and short search let it go", "the search could add or remove atoms at the chemical potentials given, as if from a reservoir, and the interface energy includes what that gained; had the two crystals been their only source, with pure elements left over, the same cells would give 0.91 J/m², or less if those elements reacted in turn"]}, "run_times": ["structure search with the learned potential PET-MAD, 3 runs (63 to 169 atoms): 425 to 1,017 s each on 16 vCPUs (AMD EPYC).", "r²SCAN relaxation in our DFT code, 3 runs (63 to 169 atoms): 60 to 362 s each on 16 vCPUs (AMD EPYC, Intel Xeon).", "r²SCAN single point in our DFT code (63 atoms): 119 s on 16 vCPUs (AMD EPYC).", "r²SCAN single point in our DFT code (98 atoms): 99 s on 16 vCPUs (AMD EPYC).", "r²SCAN single point in our DFT code (169 atoms): 299 s on 60 vCPUs (AMD EPYC)."]}